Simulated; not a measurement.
{"title": "A matched pair for the selective deposition of P-doped Si: PCl₃, with no inhibitor, on Cl-terminated SiGe and on SiO₂", "precursor": "PCl₃ [phosphorus trichloride]", "series": ["Selective deposition: PCl₃ [phosphorus trichloride], with no inhibitor, on two surfaces. The first is each member in turn, and the second is amorphous SiO₂ with 4.1 OH per nm²", "Selective deposition: each precursor, with no inhibitor, on two surfaces. The first is Si₀.₅Ge₀.₅(100)-(2×1), with one Cl on each dimer atom, and the second is amorphous SiO₂ with 4.1 OH per nm²"], "method": "Plane-wave PAW DFT, on periodic slabs. Learned potentials quenched any glass and proposed the poses and paths, and r²SCAN+rVV10 refined the lowest, so it gives the structures, bond lengths and charges. The other functionals' energies are single points on those structures, with hybrids only where the slab has a gap. A lower pose or path may exist, and only a few sorts of first reaction were searched.", "known_errors": "Such calculations failed our test of whether they predict a measured selectivity. A kinetic rule, which we fixed beforehand, turned their energies into a call of growth on one surface, on the other, or with no selectivity. It was right for 22 of 50 published cases (44%), where always saying “no selectivity” is right for 25. Of the 25 selective cases it got 6 and had 3 backwards, and it called 9 of the other 25 selective. Where all the functionals agreed it was right for 19 of 38. On 24 further cases it got 11, as does that same guess. This tests the slabs, the energies and that rule together, and says nothing of any one energy's accuracy. The simpler comparisons of rates that are given here weren't tested themselves, and neither they nor the methods' agreement should be read as a forecast of whether or where a film grows. Each surface is one small, ideal patch, which is taken to stay as it is. A rate is that of the most reactive site that was found, however scarce, so a face with few such sites can seem as reactive as one with many. Steps, grain boundaries, dirt, later reactions, the precursor's decomposition in the gas and the growth of nuclei are left out, so a ratio of first steps' rates isn't a film's selectivity. This method's transition states missed our check against measurements: r²SCAN+rVV10 put 18 of 19, mostly of small molecules on silicon and metals, lower against the gas than experiments do, and was off by 0.38 eV on average (76% of their mean size, or 3.7 decades in a rate at 250 °C), and rev-vdW-DF2 by 0.30 eV (59%). A second check judged r²SCAN+rVV10's mean errors by pass marks that we fixed beforehand. Its measurements are mostly of small molecules, and its desorptions mostly of weakly bound ones, near 200 K. The 55 free-energy barriers to desorption from metals were 22% off, mostly too high, which passes, but is no better than guessing one value for all (rev-vdW-DF2 was 30% off, mostly too low, and misses). Without Au and Ag r²SCAN+rVV10's error is 32%, which would miss. The 31 on bare oxides and graphite were 18% off, which passes (rev-vdW-DF2 was 29% off, and misses). The 20 prefactors of desorption were 1.5 decades off, mostly too high, which only just passes, but is no better than guessing one value for all. The 16 free-energy barriers to a first reaction on metals were 26% off, mostly too low, which misses (rev-vdW-DF2 was 26% off, mostly too low, and misses). The 14 free-energy barriers to a layer's decomposition on metals were 51% off, mostly too high, which misses, and is no better than guessing one value for all (rev-vdW-DF2 was 50% off, and misses). The worst was four times too high, in a perfect layer that left its fragments no free site, and 3 more layers gave no value. The 10 chances that a precursor reacts at a collision were 4.2 decades off, too high in 8, which misses, and is no better than guessing one value for all (rev-vdW-DF2 was 4.0 decades off, too high in 8, and misses). About half of those references are our estimates from the dose that saturates a face, whereas the calculation is for its best site. The 12 chances that H₂ or CH₄ reacts at a collision with a metal were 1.6 decades off, too high in 12, which passes (rev-vdW-DF2 was 1.0 decades off, too high in 10, and passes). The 43 full layers' densities were 27% off, which misses. On metals the outcome was right for 42 of 43 molecules that react on heating, and 18 of 27 that leave whole, which misses. Another 5 of its slowest cases hadn't ended. No rate was checked for a precursor of Mo, Ru or Hf, on a native oxide, or for any precursor on a layer. The SiO₂ slab isn't in its lowest form. The values here count from the slab as it was prepared, unless they say otherwise.", "definitions": "Energies are electronic ones, in eV, with no zero-point term. A binding energy, a top and a reaction energy count from the surface and the molecule apart, and are negative where they lie lower. A reaction's top is its highest saddle, or what stands in for one, and its products may lie higher still. Its barrier is that top above the whole molecule's bound state, as it's given. No barrier was searched between that state and the gas or a path's start, so the desorption barrier is taken as the binding's size. A reaction's values are those of the site where its path was followed, and its product may lie lower at another. A table of the fastest reaction's rates takes each method's own fastest at each temperature. A star marks what is bound to the surface, and ·H a molecule or ligand that has taken up a hydrogen.", "rates": {"about": "Rates are by transition-state theory, from each named method's energies on r²SCAN+rVV10's structures, with a value for each temperature. The spread is the range of the methods' logarithms. rev-vdW-DF2 and optB88-vdW are close kin, so their agreement shows little. Gases are ideal, with their translation, rigid rotation, symmetry number and spin. Calculated vibrations are r²SCAN+rVV10's harmonic ones, of the whole molecule and of the surface's light atoms that it engages. A small imaginary one counts as real, and any under 50 cm⁻¹ is raised to that. Every site is taken to cover 0.2 nm², to match the calculated one, to ignore its neighbours and to trap each molecule that strikes it while it's empty. Desorption follows from that by detailed balance. “At once” marks a constant over kT/h, about 10¹³ s⁻¹, where this theory fails and no spread is given. A reaction's rate is how fast an unreacted site is converted for good, if that were its only reaction. A product can fall back until its by-product leaves, or until a further step uses it up, which is assumed to take a second. Only the time that a site spends unreacted is counted, so a rate can exceed that step's. The rate includes the wait for a molecule, so it can't exceed the collisions, and methods that all reach that limit may still differ on the barrier. Tunnelling, other conformers and a weakly bound molecule's free gliding are left out, so the spread isn't the whole error. These are single steps on an ideal face, and not rates of growth.", "celsius": [400, 500, 600], "pressures_Pa": {"precursor": 10}}, "surfaces": {"Cl-terminated SiGe": {"is": "Si₀.₅Ge₀.₅(100)-(2×1), with one Cl on each dimer atom", "note": "The alloy is one random arrangement, with each layer half Ge and every dimer Si–Ge, whereas Ge gathers at a real face.", "slab's_band_edges_from_the_vacuum_eV": {"r²SCAN+rVV10": {"highest_filled": -6.31, "lowest_empty": -4.83}, "HSE06-D3(BJ)": {"highest_filled": -6.61, "lowest_empty": -4.71}}}, "SiO₂": {"is": "amorphous SiO₂ with 4.1 OH per nm²", "note": "This is one patch of 1.5 nm² of one glass, whose sites differ from each other and from other patches'. It has strained small rings, and hollows about 5 Å deep.", "slab's_band_edges_from_the_vacuum_eV": {"r²SCAN+rVV10": {"highest_filled": -8.15, "lowest_empty": -1.93}, "HSE06-D3(BJ)": {"highest_filled": -9.09, "lowest_empty": -1.75}}}}, "precursor_on_the_clean_surfaces": {"Cl-terminated SiGe": {"cell": "1.22 nm², 80 atoms before the gas, 2×2 k-points and 510 eV", "whole_molecule": {"held_by": "no bond or hydrogen bond, going by distances", "shortest_distances_Å": {"its P to the face's Cl": 3.46}, "binding_energy_eV": {"r²SCAN+rVV10": -0.31, "rev-vdW-DF2": -0.28, "optB88-vdW": -0.4, "HSE06-D3(BJ)": -0.38, "ωB97M-V": -0.35, "spread": "0.12 eV (39%)"}, "vibrations": "calculated", "desorption": {"log10_rate_constant_per_second": {"r²SCAN+rVV10": ["at once", "at once", "at once"], "rev-vdW-DF2": ["at once", "at once", "at once"], "optB88-vdW": ["at once", "at once", "at once"], "HSE06-D3(BJ)": ["at once", "at once", "at once"], "ωB97M-V": ["at once", "at once", "at once"]}}}, "fastest_reaction_by_r²SCAN+rVV10_at_500_C": {"equation": "PCl₃ → PCl₂* + Cl*, opening one of the face's Si–Ge bonds", "doubts": ["Some of these results are doubtful; see the notes after them."], "sort": "scission of its P–Cl bond", "lengths_at_its_top_Å": {"P–Cl, parting": 2.66, "Ge–Si, parting": 3.13, "P–Ge, forming": 2.87, "Cl–Si, forming": 2.14}, "barrier_eV": {"r²SCAN+rVV10": 2.06, "rev-vdW-DF2": 1.81, "optB88-vdW": 1.81, "HSE06-D3(BJ)": 2.15, "spread": "0.34 eV (17%)"}, "top_eV": {"r²SCAN+rVV10": 1.75, "rev-vdW-DF2": 1.53, "optB88-vdW": 1.41, "HSE06-D3(BJ)": 1.76, "spread": "0.35 eV (20%)"}, "reaction_energy_eV": {"r²SCAN+rVV10": 0.69, "rev-vdW-DF2": 0.65, "optB88-vdW": 0.49, "HSE06-D3(BJ)": 0.63, "spread": "0.20 eV (29%)"}, "vibrations": "calculated", "log10_prefactor_per_second_at_500_C": 12.1, "notes_on_the_results": {"doubts": ["By r²SCAN+rVV10 at 500 °C its product mostly falls back, so its rate rests on the assumed further step, and would be higher if that is quicker."]}}, "log10_rate_of_the_fastest_reaction_per_site_per_second": {"r²SCAN+rVV10": [-18.9, -18.1, -17.4], "rev-vdW-DF2": [-18.6, -17.8, -17.2], "optB88-vdW": [-17.4, -16.8, -16.3], "HSE06-D3(BJ)": [-18.4, -17.7, -17.1], "spread": [1.5, 1.3, 1.1]}}, "SiO₂": {"cell": "1.45 nm², 101 atoms before the gas, 1×1 k-points and 540 eV", "whole_molecule": {"held_by": "no bond or hydrogen bond, going by distances", "shortest_distances_Å": {"its Cl to the face's H": 2.61}, "bader_charge_of_the_bound_molecule_e": 0.02, "binding_energy_eV": {"r²SCAN+rVV10": -0.63, "rev-vdW-DF2": -0.58, "optB88-vdW": -0.82, "HSE06-D3(BJ)": -0.75, "ωB97M-V": -0.67, "spread": "0.24 eV (38%)"}, "vibrations": "calculated", "desorption": {"log10_prefactor_per_second_at_500_C": 15.5, "log10_rate_constant_per_second": {"r²SCAN+rVV10": [12.0, 12.5, 12.8], "rev-vdW-DF2": [12.4, 12.8, 13.1], "optB88-vdW": [10.6, 11.2, 11.7], "HSE06-D3(BJ)": [11.1, 11.7, 12.1], "ωB97M-V": [11.7, 12.2, 12.6], "spread": [1.8, 1.6, 1.4]}}}, "fastest_reaction_by_r²SCAN+rVV10_at_500_C": {"equation": "O–H* + PCl₃ → O–PCl₂* + HCl", "sort": "exchange of its Cl with the face's O–H", "lengths_at_its_top_Å": {"O–H, parting": 0.97, "P–Cl, parting": 2.37, "H–Cl, forming": 2.66, "P–O, forming": 2.47}, "barrier_eV": {"r²SCAN+rVV10": 1.42, "rev-vdW-DF2": 1.31, "optB88-vdW": 1.42, "HSE06-D3(BJ)": 1.64, "ωB97M-V": 1.61, "spread": "0.33 eV (23%)"}, "top_eV": {"r²SCAN+rVV10": 0.79, "rev-vdW-DF2": 0.73, "optB88-vdW": 0.6, "HSE06-D3(BJ)": 0.89, "ωB97M-V": 0.94, "spread": "0.34 eV (43%)"}, "reaction_energy_with_the_by_product_in_the_gas_eV": {"r²SCAN+rVV10": -0.09, "rev-vdW-DF2": -0.04, "optB88-vdW": -0.13, "HSE06-D3(BJ)": -0.13, "ωB97M-V": -0.2, "spread": "0.16 eV"}, "desorption_barrier_of_the_by_product_eV": {"r²SCAN+rVV10": 0.39, "rev-vdW-DF2": 0.32, "optB88-vdW": 0.38, "HSE06-D3(BJ)": 0.36, "ωB97M-V": 0.32, "spread": "0.07 eV (18%)"}, "vibrations": "calculated", "log10_prefactor_per_second_at_500_C": 12.3}, "log10_rate_of_the_fastest_reaction_per_site_per_second": {"r²SCAN+rVV10": [-6.1, -5.2, -4.5], "rev-vdW-DF2": [-5.6, -4.8, -4.1], "optB88-vdW": [-4.6, -3.9, -3.3], "HSE06-D3(BJ)": [-6.8, -5.8, -5.0], "ωB97M-V": [-7.1, -6.1, -5.3], "spread": [2.5, 2.2, 2.0]}}}, "comparison": {"about": "These are calculated steps on ideal slabs, and no forecast of whether or where a film grows, even where the methods agree. A rule that we built on such steps called 22 of 50 published cases of selective deposition rightly (44%), where always saying “no selectivity” gets 25. What follows comes from the same states as the rates above. The precursor's uptake is how often an empty site gains it for at least a second. Where the bound molecule stays that long, every collision is assumed to count, less any that a calculated saddle before that state turns back. Otherwise it's the collisions times the chance of its likeliest reaction that leaves its central atom there. It has a range where a product can fall back or carry that atom off, or where the whole molecule, if it ignored its neighbours, would fill most sites but leaves within a second, as the further step that uses that state up takes a second or no time. Where r²SCAN+rVV10 has a by-product leave within that second, its calculated exit is the further step, and gives no range.", "log10_of_the_precursor's_uptake_on_Cl-terminated SiGe_over_that_on_SiO₂": {"r²SCAN+rVV10": ["-12.8 to -7.4", "-12.9 to -6.5", "-13.0 to -5.8"], "rev-vdW-DF2": ["-13.0 to -6.2", "-13.0 to -5.5", "-13.1 to -4.9"], "optB88-vdW": ["-12.8 to -6.3", "-12.9 to -5.5", "-13.0 to -4.9"], "HSE06-D3(BJ)": ["-11.7 to -6.8", "-11.9 to -5.9", "-12.1 to -5.3"], "spread": [1.3, 1.1, 1.0]}, "at_500_C": "By r²SCAN+rVV10, on Cl-terminated SiGe the precursor is taken up by reacting (PCl₃ → PCl₂* + Cl*, opening one of the face's Si–Ge bonds), at under 10^-10 s⁻¹. On SiO₂ the precursor is taken up by reacting (O–H* + PCl₃ → O–PCl₂* + HCl), at about 10^-5 s⁻¹. Its calculated uptake is at least tenfold faster on SiO₂ by all 4 methods. It's under 10^-4 s⁻¹ on both by r²SCAN+rVV10, rev-vdW-DF2 and HSE06-D3(BJ)."}, "run_times": {"about": "Measured hours of all the calculations that this pair draws on, most of which other records share. A card is a GPU.", "programs": ["dft", "dft", "PET-MAD-S 1.6.0", "simple-dftd3 1.7"], "r²SCAN+rVV10": {"core_hours": 74.16}, "rev-vdW-DF2": {"core_hours": 4.38}, "optB88-vdW": {"core_hours": 4.52}, "HSE06-D3(BJ)": {"core_hours": 20.42}, "ωB97M-V": {"core_hours": 42.67, "card_hours": 0.01}, "searches, and other runs": {"core_hours": 46.95, "card_hours": 0.07}}}